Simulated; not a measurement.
{"formula": "LiZnIn2Br5", "space_group": "Cmc2_1", "property": "Bader charges", "method": {"name": "r²SCAN+rVV10, with Bader's analysis of the density", "program": "our DFT code", "known_error": "In our tests on over 100 crystals, our DFT code's and VASP's mean charges of an element differed by 0.01 e in the median, and by about 0.3 e at most, in perchlorates, where our DFT code's match a calculation with all the electrons."}, "notes": ["Sites are numbered by element in the order of the structure's list, and are given only where an element's atoms differ by 0.05 e or more.", "A Bader charge is not an oxidation state: in a salt it's usually smaller, and in an alloy it also counts how the atoms share the space.", "Our own script averages the atoms' charges, and gives any maximum of the density on a bond between two like atoms of a non-metal or metalloid to those atoms.", "The remaining notes are on the crystal's structure and ground state.", "The gap of a halide in r²SCAN+rVV10 is typically 25 to 35% too narrow, by our tests."], "values": {"mean_charges_e": {"Li": 0.91, "Zn": 1.02, "In": 0.73, "Br": -0.68}, "charges_of_unlike_sites_e": {"Br1": -0.56, "Br2": -0.79, "Br3": -0.7, "Br4": -0.74, "Br5": -0.61}, "mean_basin_volumes_Å3": {"Li": 4.0, "Zn": 13.5, "In": 29.3, "Br": 36.5}}, "structure": {"cell": {"a": 3.975, "b": 18.922, "c": 13.757}, "sites": [["Li", "4a", 0, 0.2125, 0], ["Zn", "4a", 0, 0.4403, 0.3954], ["In", "4a", 0, 0.1384, 0.2928], ["In", "4a", 0, 0.1351, 0.6482], ["Br", "4a", 0, 0.0365, 0.9968], ["Br", "4a", 0, 0.2973, 0.6265], ["Br", "4a", 0, 0.3153, 0.3604], ["Br", "4a", 0, 0.3484, 0.9805], ["Br", "4a", 0, 0.4939, 0.7488]], "relaxed_in": "r²SCAN+rVV10", "starting_structure": "a calculated one from the Alexandria database"}, "ground_state": {"method": "r²SCAN+rVV10", "program": "our DFT code", "energy_above_hull_meV_per_atom": 18, "magnetic_order": "none"}, "run_times": {"this_property": ["Our DFT code, r²SCAN+rVV10 single point with Bader charges (18 atoms, 80 k-points): 15 s on 16 vCPUs (AMD EPYC)."]}}